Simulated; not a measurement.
{"formula": "TlAgHg2Cl8", "space_group": "P-1", "property": "Bader charges", "method": {"name": "r²SCAN+rVV10, with Bader's analysis of the density", "program": "our DFT code", "known_error": "In our tests on over 100 crystals, our DFT code's and VASP's mean charges of an element differed by 0.01 e in the median, and by about 0.3 e at most, in perchlorates, where our DFT code's match a calculation with all the electrons."}, "notes": ["Sites are numbered by element in the order of the structure's list, and are given only where an element's atoms differ by 0.05 e or more.", "A Bader charge is not an oxidation state: in a salt it's usually smaller, and in an alloy it also counts how the atoms share the space.", "Our own script averages the atoms' charges, and gives any maximum of the density on a bond between two like atoms of a non-metal or metalloid to those atoms.", "The values leave out spin–orbit coupling.", "The remaining notes are on the crystal's structure and ground state.", "r²SCAN+rVV10 puts Cu's and Ag's filled d levels too high, so such a compound's gap is typically 1 to 2 eV too narrow, and can close."], "structure": {"cell": {"a": 6.235, "b": 6.593, "c": 7.79, "alpha": 92.82, "beta": 99.6, "gamma": 91.28}, "sites": [["Tl", "1a", 0, 0, 0], ["Ag", "1b", 0, 0, 0.5], ["Hg", "2i", 0.4853, 0.4919, 0.2548], ["Cl", "2i", 0.2313, 0.8588, 0.7823], ["Cl", "2i", 0.252, 0.8734, 0.2611], ["Cl", "2i", 0.2396, 0.3637, 0.0025], ["Cl", "2i", 0.2471, 0.3651, 0.5152]], "relaxed_in": "r²SCAN+rVV10", "starting_structure": "a calculated one from the Alexandria database"}, "values": {"mean_charges_e": {"Tl": 1.38, "Ag": 0.65, "Hg": 0.93, "Cl": -0.49}, "charges_of_unlike_sites_e": {"Cl1": -0.52, "Cl2": -0.51, "Cl3": -0.46, "Cl4": -0.45}, "mean_basin_volumes_Å3": {"Tl": 18.3, "Ag": 19.7, "Hg": 21.5, "Cl": 29.2}}, "ground_state": {"method": "r²SCAN+rVV10", "program": "our DFT code", "energy_above_hull_meV_per_atom": 24, "magnetic_order": "none"}, "run_times": {"this_property": ["Our DFT code, r²SCAN+rVV10 single point with Bader charges (12 atoms, 120 k-points): 19 s on 16 vCPUs (Intel Xeon)."]}}